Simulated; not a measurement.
{"formula": "Sc3Sb2Te", "space_group": "Immm", "property": "optical response and colour of a metal", "method": {"name": "r²SCAN+rVV10", "program": "dft", "known_error": "In our tests on 21 metals, its reflectance near 633 nm missed the measured one by 4 percentage points in the median, but by 19 to 28 in copper, TiN and AuAl₂, and in an earlier test by 38 in VN."}, "notes": ["The spectrum is that of independent particles, without local fields or spin–orbit coupling. The free electrons' damping isn't calculated, but taken as 0.1 eV. The transitions between bands are smeared by 0.1 eV, and their lifetimes, which would smooth peaks and dips, are left out.", "A reflectance is a flat surface's at normal incidence, and the colour is that of its mirror reflection in daylight. They and ε are means over polarisations. The film is free-standing and has that mean ε, and the sunlight is AM1.5G. The sphere is far smaller than the wavelength, and a value for a range is a mean over photon energy.", "The lowest plasmon is taken as the first energy at which ε₁ rises through zero with an ε₂ under 2, or under 5 if that zero is sharp. The strongest peak of energy loss can lie far higher. Over 8 eV ε₁ often grazes zero, so the plasmon can be many eV wide, and another zero could have counted. Its energy hasn't been tested against measurement."], "caution": "The crystal's structure or ground state is in some doubt; see the notes after the results.", "structure": {"cell": {"a": 4.144, "b": 5.854, "c": 12.445}, "sites": [["Sc", "2a", 0, 0, 0], ["Sc", "4i", 0, 0, 0.3267], ["Sb", "4j", 0.5, 0, 0.1648], ["Te", "2d", 0.5, 0, 0.5]], "relaxed_in": "r²SCAN+rVV10", "starting_structure": "a calculated one from the Alexandria database"}, "values": {"unscreened_plasma_energy_of_free_electrons_eV": 3.72, "least_unscreened_plasma_energy_over_polarisations_eV": 3.64, "polarisation_of_plasmon_and_onset": "none, as they are those of the mean ε", "lowest_plasmon_eV": 16.09, "interband_onset_eV": null, "reflectance_percent": {"450 nm": 41, "550 nm": 38, "633 nm": 37, "650 nm": 36}, "permittivity_at_633_nm": {"ε1": 8.4, "ε2": 10}, "interband_ε2": {"0.5 eV": 2.4, "0.75 eV": 5.1, "1 eV": 7.8, "1.25 eV": 8.6, "1.5 eV": 9.2, "2 eV": 10, "3 eV": 13, "5 eV": 7.4}, "colour_CIELAB": {"L*": 68, "a*": 0, "b*": -3, "C*": 3}, "sunlight_absorbed_by_an_opaque_piece_percent": 60, "daylight_through_a_10_nm_film_percent": 36, "width_of_hyperbolic_range_eV": 0.0, "absorption_of_a_small_sphere_in_water_um2_per_um3": {"400 to 700 nm": 12, "700 to 1350 nm": 7.5}, "mean_interband_ε2_from_800_to_2500_nm": 6.9}, "ground_state": {"method": "r²SCAN+rVV10", "program": "dft", "energy_above_hull_meV_per_atom": 14, "magnetic_order": "none"}, "notes_on_the_results": {"notes": ["The free electrons' plasma energy is 3.72 eV (3.7 along a, 3.8 along b and 3.6 along c). The mean ε₁ first rises through zero at 0.89 eV, but with an ε₂ of 8.8 that is too damped to count as a plasmon. The lowest zero that is sharp, or has little loss, is the plasmon at 16.09 eV.", "Up to 8 eV, the mean ε₂ of the transitions between bands has local peaks of 13 at 2.8 eV and 7.5 at 7.2 eV. It is already over 1 at 0.3 eV, the lowest energy that is looked at, so no onset is given. A clear window, in which it stays under 1 just above the plasmon, is looked for only where the plasmon lies under 5 eV.", "Between 0.5 and 5 eV, a small sphere of it in water absorbs with its most prominent peak at 0.81 eV, where its cross-section for each volume is 10 μm² per μm³ and ε is −3.6 + 8.2i for the polarisation that absorbs most. By 5 eV that cross-section has risen further, to 57. The sphere's plasmon needs ε₁ near −3.5 and a small ε₂.", "From 4.72 eV to 5.61 eV, ε₁ is negative for one polarisation and positive for another, and that is the widest of several such stretches. But to count as hyperbolic it has to be larger in size than ε₂ in both, and no such range is 0.05 eV wide. Within that stretch it comes nearest at 5.42 eV, where ε is −0.68 + 6.7i along a, 0.67 + 6.9i along b and 0.50 + 7.3i along c.", "The remaining notes are on the crystal's structure and ground state.", "The crystal lies 14 meV per atom above another structure of this formula, one built by analogy with a form of Sc₃P₂Te, in space group P6_3/mmc."]}, "run_times": {"this_property": ["r²SCAN+rVV10 single point with independent-particle optics (6 atoms, 432 k-points, 58 empty bands): 21 min on 4 vCPUs (AMD EPYC)."]}}